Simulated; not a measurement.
{"formula": "Zn9Ga2Al", "space_group": "P4/mmm", "property": "electric field gradients and quadrupole couplings", "method": {"name": "r²SCAN", "program": "dft", "known_error": "In our tests on 74 crystals, 83 quadrupole couplings of various elements lay typically 10% from the measured ones, and within 25% four times in five, though small ones can be far off."}, "notes": ["The gradients are for atoms at rest. Vzz is the tensor's principal value of largest size. A coupling is the size of eQVzz/h, for the isotope's tabulated quadrupole moment Q (Stone, IAEA, INDC(NDS)-0833, 2021). A site's number counts its element's sites in the structure's order."], "caution": "Some of these results are doubtful; see the notes after them.", "values": {"sites": {"Zn1": {"Vzz_1e21_V_per_m2": null}, "Zn2": {"Vzz_1e21_V_per_m2": null}, "Zn3": {"Vzz_1e21_V_per_m2": null}, "Zn4": {"Vzz_1e21_V_per_m2": 0.47, "asymmetry": 0.06, "isotope": "67Zn", "quadrupole_coupling_size_MHz": 1.4, "highest_NQR_line_MHz": 0.42}, "Ga": {"Vzz_1e21_V_per_m2": null}, "Al": {"Vzz_1e21_V_per_m2": -0.24, "asymmetry": 0.0, "Vzz_axis": "along c", "isotope": "27Al", "quadrupole_coupling_size_MHz": 0.855, "highest_NQR_line_MHz": 0.257}}}, "structure": {"cell": {"a": 3.911, "c": 11.758}, "sites": [["Zn", "1a", 0, 0, 0], ["Zn", "2e", 0, 0.5, 0.5], ["Zn", "2g", 0, 0, 0.3327], ["Zn", "4i", 0, 0.5, 0.1649], ["Ga", "2h", 0.5, 0.5, 0.3327], ["Al", "1c", 0.5, 0.5, 0]], "relaxed_in": "r²SCAN", "starting_structure": "a calculated one from the Alexandria database"}, "ground_state": {"method": "r²SCAN", "program": "dft", "energy_above_hull_meV_per_atom": 56, "magnetic_order": "none"}, "notes_on_the_results": {"notes": ["In 10²¹ V/m², Vzz comes out as +0.74 (asymmetry 0.00) at Zn1, +0.06 (asymmetry 0.56) at Zn2, +0.02 (asymmetry 0.00) at Zn3 and +0.25 (asymmetry 0.00) at Ga. That isn't given as a value, since it changes much with the k-points.", "At Al, a coarser mesh of k-points changes the gradient by 15%.", "By Löwdin's projections, Al's p orbital along the axis of Vzz holds 1.09 electrons, and the two across it 1.09 each on average. These counts move charge from anions to cations, so they compare only between sites with like neighbours, and to about 0.03 electron. In our tests an imbalance of under 0.2 electron followed the gradient poorly.", "At Zn4, a coarser mesh of k-points may change the gradient by up to a quarter, or by 0.04 × 10²¹ V/m² where it is small."]}, "run_times": {"this_property": ["r²SCAN single point with electric field gradients (12 atoms, 1,024 k-points): 12 s on 16 vCPUs (AMD EPYC).", "r²SCAN single point with electric field gradients (12 atoms, 486 k-points): 17 s on 4 vCPUs (AMD EPYC).", "r²SCAN single point (12 atoms, 486 k-points): 28 s on 4 vCPUs (AMD EPYC).", "Together these used 6.2 vCPU-minutes."]}}